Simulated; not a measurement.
{"formula": "Sb2OSe2", "space_group": "Cmc2_1", "property": "Bader charges", "method": {"name": "r²SCAN, with Bader's analysis of the density", "program": "our DFT code", "known_error": "In our tests on over 100 crystals, our DFT code's and VASP's mean charges of an element differed by 0.01 e in the median, and by about 0.3 e at most, in perchlorates, where our DFT code's match a calculation with all the electrons."}, "notes": ["Sites are numbered by element in the order of the structure's list, and are given only where an element's atoms differ by 0.05 e or more.", "A Bader charge is not an oxidation state: in a salt it's usually smaller, and in an alloy it also counts how the atoms share the space.", "Our own script averages the atoms' charges, and gives any maximum of the density on a bond between two like atoms of a non-metal or metalloid to those atoms.", "The values leave out spin–orbit coupling.", "The remaining notes are on the crystal's structure and ground state.", "With spin–orbit coupling a gap in r²SCAN is usually too narrow, so it needn't be nearer the real one than the gap without."], "caution": "The crystal's structure or ground state is in some doubt; see the notes after the results.", "structure": {"cell": {"a": 3.923, "b": 15.444, "c": 7.897}, "sites": [["Sb", "4a", 0, 0.0643, 0], ["Sb", "4a", 0, 0.3331, 0.1707], ["O", "4a", 0, 0.1065, 0.7554], ["Se", "4a", 0, 0.2879, 0.516], ["Se", "4a", 0, 0.4541, 0.892]], "relaxed_in": "r²SCAN", "starting_structure": "a calculated one from the Alexandria database"}, "values": {"mean_charges_e": {"Sb": 1.37, "O": -1.26, "Se": -0.75}, "charges_of_unlike_sites_e": {"Sb1": 1.32, "Sb2": 1.42, "Se1": -0.79, "Se2": -0.71}, "mean_basin_volumes_Å3": {"Sb": 21.4, "O": 13.5, "Se": 31.6}}, "ground_state": {"method": "r²SCAN", "program": "our DFT code", "energy_above_hull_meV_per_atom": 125, "magnetic_order": "none"}, "notes_on_the_results": {"notes": ["The remaining notes are on the crystal's structure and ground state.", "Another structure of this formula, one built by analogy with a form of Sb₂OS₂, in space group P-1, whose strongest bonds, judged by their lengths, form layers, lies 118 meV per atom below the crystal.", "Without spin–orbit coupling, a narrow gap in r²SCAN of a compound of Sb, Te, Hg or Tl can be too wide as well as too narrow."]}, "run_times": {"this_property": ["Our DFT code, r²SCAN single point with Bader charges (10 atoms, 160 k-points): 43 s on 4 vCPUs (Intel Xeon)."]}}